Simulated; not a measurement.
{"formula": "Sc4RhPd2Zn", "space_group": "R-3m", "property": "electric field gradients and quadrupole couplings", "method": {"name": "r²SCAN", "program": "our DFT code", "known_error": "In our tests on 74 crystals, 83 quadrupole couplings of various elements lay typically 10% from the measured ones, and within 25% four times in five, though small ones can be far off."}, "notes": ["The gradients are for atoms at rest. Vzz is the tensor's principal value of largest size. A coupling is the size of eQVzz/h, for the isotope's tabulated quadrupole moment Q (Stone, IAEA, INDC(NDS)-0833, 2021). A site's number counts its element's sites in the structure's order.", "The gradient at Pd is what is left of large parts that cancel. In our repeats of gradients over 0.3 × 10²¹ V/m² that passed our other checks, our DFT code's and VASP's sizes differed by over a quarter at 3 of 36 sites of Pd and 12 of 55 of Pt."], "caution": "Some of these results are doubtful; see the notes after them.", "structure": {"cell": {"a": 4.639, "c": 22.803}, "sites": [["Sc", "6c", 0, 0, 0.1219], ["Sc", "6c", 0, 0, 0.3725], ["Rh", "3a", 0, 0, 0], ["Pd", "6c", 0, 0, 0.2495], ["Zn", "3b", 0, 0, 0.5]], "relaxed_in": "r²SCAN", "starting_structure": "a calculated one from the Alexandria database"}, "values": {"sites": {"Sc1": {"Vzz_1e21_V_per_m2": -1.02, "asymmetry": 0.0, "Vzz_axis": "along c (along its bonds to Pd and Rh)", "isotope": "45Sc", "quadrupole_coupling_size_MHz": 5.45, "highest_NQR_line_MHz": 1.17}, "Sc2": {"Vzz_1e21_V_per_m2": 1.06, "asymmetry": 0.0, "Vzz_axis": "along c (along its bonds to Pd and Zn)", "isotope": "45Sc", "quadrupole_coupling_size_MHz": 5.64, "highest_NQR_line_MHz": 1.21}, "Rh": {"Vzz_1e21_V_per_m2": 0.53, "asymmetry": 0.0}, "Pd": {"Vzz_1e21_V_per_m2": -0.76, "asymmetry": 0.0, "isotope": "105Pd", "quadrupole_coupling_size_MHz": 12.2, "highest_NQR_line_MHz": 3.65}, "Zn": {"Vzz_1e21_V_per_m2": 0.18, "asymmetry": 0.0, "isotope": "67Zn", "quadrupole_coupling_size_MHz": 0.526, "highest_NQR_line_MHz": 0.158}}}, "ground_state": {"method": "r²SCAN", "program": "our DFT code", "energy_above_hull_meV_per_atom": 13, "magnetic_order": "none"}, "notes_on_the_results": {"notes": ["At Rh, Pd and Zn, a coarser mesh of k-points may change the gradient by up to a quarter, or by 0.04 × 10²¹ V/m² where it is small."]}, "run_times": {"this_property": ["Our DFT code, r²SCAN single point with electric field gradients (8 atoms, 2,916 k-points): 16 s on 16 vCPUs (AMD EPYC).", "Our DFT code, r²SCAN single point with electric field gradients (8 atoms, 1,372 k-points): 24 s on 4 vCPUs (AMD EPYC).", "Together these used 5.9 vCPU-minutes."]}}